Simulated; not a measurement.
{"formula": "BeZnSi2P4", "space_group": "I-4", "property": "doping limits", "method": {"name": "r²SCAN supercells of the charged native defects, at one k-point, corrected for their size, and set against HSE06's band edges", "program": "VASP 6.6.1, with our DFT code for the band edges and the permittivity, and pydefect 0.10.1 for the correction", "known_error": "Where two crystals' limits differed by 0.75 eV or more, the one with the lower value had reached the higher measured carrier density in 26 of 26 p-type pairs, mostly against three oxides, and 36 of 47 n-type ones, and in wide gaps the limits can be too hopeful by 0.7 eV or more."}, "notes": ["The limits are from vacancies of Be, Zn, Si and P; interstitial Be, Zn, Si and P; the antisites P on Be, P on Zn, P on Si, Be on P, Zn on P, Si on Be, Si on Zn, Be on Si, Zn on Si and Si on P. Net charges are in brackets, with any spin. With its electrons paired, each is taken at its usual charges, or, if it has none, at growing charges of both signs, up to one that is too great for it, and beyond 4 only as far as its ions' full charges lead. Unpaired electrons are tried where one of those states has a level for them. A listed state needn't be the defect's stable one anywhere in the gap, and at a high charge may include carriers that the host traps beside it. The supercell has 48 atoms, and its images lie 9.8 Å apart. There, at one mean-value k-point, away from Γ, VASP relaxed 97 defect structures with PBEsol, and then, with r²SCAN, each defect's best at each charge that it held. A relaxation stops, often at its first step in the second functional, once it is predicted to gain under 4 meV more in the first or 8 meV in the second, and that gain is counted. One that runs out of steps may have up to 50 meV left. The size correction (after Kumagai and Oba) uses a static permittivity of 10.5 to 10.8 by axis.", "A limit is the Fermi level at which the first of these native defects costs nothing, and says nothing of whether a dopant dissolves or is shallow.", "The remaining notes are on the crystal's structure and ground state.", "The gap in r²SCAN is typically 20 to 30% too narrow, by our tests."], "values": {"host_band_gap_eV": 1.97, "p_type_limit_above_valence_band_eV": 0.09, "n_type_limit_below_conduction_band_eV": -0.12, "growth_for_these_limits": "the best for each doping"}, "structure": {"cell": {"a": 5.242, "c": 10.356}, "sites": [["Be", "2a", 0, 0, 0], ["Zn", "2c", 0, 0.5, 0.25], ["Si", "2b", 0, 0, 0.5], ["Si", "2d", 0, 0.5, 0.75], ["P", "8g", 0.2372, 0.2519, 0.8803]], "relaxed_in": "r²SCAN", "starting_structure": "a calculated one from the Open Quantum Materials Database"}, "ground_state": {"method": "r²SCAN", "program": "our DFT code", "energy_above_hull_meV_per_atom": 10, "magnetic_order": "none"}, "notes_on_the_results": {"notes": ["Aligned by the mean electrostatic potential, HSE06's valence-band top lies 0.33 eV below r²SCAN's, and its conduction-band bottom 0.07 eV above r²SCAN's, whose gap is 1.58 eV with the supercell's settings. The chemical potentials are bounded by the crystal's competing phases, calculated in our DFT code with r²SCAN at 0 K. Any lower form of its own formula is ignored. These energies put the crystal 10 meV per atom above its competing phases of other formulas, which is within the functional's error, so it is taken as level with them, which narrows the chemical potentials' range or fixes them.", "p-type limit: 0.09 eV, counted from the valence-band top into the gap. With the Fermi level there, P on Si (+) and Si on Zn (2+) cost nothing. By HSE06's edges that is too near the edge to tell whether p-type doping is hindered. This is with chemical potentials, counted from the elements at 0 K, of −0.39 eV for Be, −0.19 eV for Zn, −0.61 eV for Si and −0.41 eV for P, in equilibrium with solid BeSiP₂ from the Materials Project, solid ZnSiP₂ from the Materials Project, solid BeP₂ from the Materials Project and solid Zn₃P₂ from the Materials Project.", "In that growth, with the Fermi level at the valence-band top, the formation energies, in the order in which the donors would pin it, are −0.09 eV for P on Si (+), −0.18 eV for Si on Zn (2+), −0.10 eV for Si on Be (2+), 0.42 eV for interstitial Be (2+), 1.18 eV for P on Zn (3+), 1.31 eV for P on Be (3+), 0.93 eV for interstitial Zn (2+), 1.52 eV for P on Zn (2+, spin 1/2), 1.59 eV for P on Be (2+, spin 1/2), 1.71 eV for Zn on P (2+, spin 1/2), 3.57 eV for interstitial Si (4+), 2.75 eV for Zn on P (3+), 2.81 eV for Be on P (3+), 3.33 eV for interstitial Si (3+, spin 1/2), 3.38 eV for interstitial P (3+), 1.30 eV for Si on Be (+, spin 1/2), 1.37 eV for Si on Zn (+, spin 1/2), 2.85 eV for Be on P (2+, spin 1/2), 3.13 eV for interstitial P (2+, spin 1/2), 1.72 eV for Zn on P (+), 3.48 eV for interstitial Si (2+), 1.94 eV for interstitial Be (+, spin 1/2), 1.97 eV for the P vacancy (+), 2.31 eV for P on Zn (+), 2.34 eV for P on Be (+), 2.42 eV for interstitial Zn (+, spin 1/2), 2.59 eV for Be on P (+), 2.83 eV for interstitial P (+) and 4.78 eV for interstitial Si (+, spin 1/2). Where a defect costs more at a greater charge, by these energies it never takes that charge with the Fermi level in the gap. P on Si (+) has 4 P at 2.22 Å, where Si had 4 P at 2.25 Å.", "n-type limit: −0.12 eV, counted from the conduction-band bottom into the gap, and so inside the band. Only with the Fermi level there would the Be vacancy (2−) and Be on Si (2−) cost nothing. By HSE06's edges that is too near the edge to tell whether n-type doping is hindered. This is with chemical potentials, counted from the elements at 0 K, of −1.02 eV for Be, −0.83 eV for Zn, 0.00 eV for Si and −0.39 eV for P, in equilibrium with elemental Si, solid BeSiP₂ from the Materials Project and solid ZnSiP₂ from the Materials Project.", "In that growth, with the Fermi level at the conduction-band bottom, the formation energies, in the order in which the acceptors would pin it, are 0.25 eV for the Be vacancy (2−), 0.25 eV for Be on Si (2−), 0.31 eV for Zn on Si (2−), 0.51 eV for the Zn vacancy (2−), 0.69 eV for Si on P (−), 3.29 eV for the Si vacancy (4−), 3.00 eV for the Si vacancy (3−, spin 1/2), 3.14 eV for the P vacancy (3−), 2.69 eV for the P vacancy (2−, spin 1/2), 4.44 eV for Zn on P (3−), 4.46 eV for Be on P (3−), 1.53 eV for the Be vacancy (−, spin 1/2), 1.58 eV for Zn on Si (−, spin 1/2), 1.63 eV for Be on Si (−, spin 1/2), 1.73 eV for the Zn vacancy (−, spin 1/2), 3.53 eV for Zn on P (2−, spin 1/2), 3.70 eV for Be on P (2−, spin 1/2), 5.65 eV for interstitial P (3−), 4.06 eV for interstitial P (2−, spin 1/2), 2.38 eV for the P vacancy (−), 3.12 eV for Zn on P (−), 3.39 eV for interstitial P (−) and 3.57 eV for Be on P (−). Where a defect costs more at a greater charge, by these energies it never takes that charge with the Fermi level in the gap. Around the Be vacancy (2−), its 4 nearest P (at first 2.20 Å away) move about 0.05 Å inwards.", "The P vacancy (3+), the P vacancy (2+), Be on P (5+), Be on P (4+), Zn on P (5+) and Zn on P (4+) are left out, since each doesn't hold that charge here, and takes electrons from the valence band or from distant atoms. Whether a defect holds a charge was tested only in PBEsol or r²SCAN, so a state that is left out might be held with the Fermi level between r²SCAN's band edge and HSE06's. The p-type limit lies beyond r²SCAN's own band edge, so such a state could pin the Fermi level sooner. A hole or an electron in a wide orbital that is made of a band's own states is taken to move with that band's edge from r²SCAN to HSE06. The formation energies above include that change, which is 0.07 eV for interstitial Be (+, spin 1/2), 0.07 eV for interstitial Zn (+, spin 1/2), 0.65 eV for Zn on P (3+), 0.07 eV for Si on Zn (+, spin 1/2), 0.33 eV for the Be vacancy (−, spin 1/2), 0.33 eV for the Zn vacancy (−, spin 1/2), 0.07 eV for interstitial P (2−, spin 1/2), 0.33 eV for Be on Si (−, spin 1/2) and 0.33 eV for Zn on Si (−, spin 1/2)."]}, "run_times": {"this_property": ["Our DFT code, r²SCAN single point (8 atoms, 75 k-points): 6 s on 4 vCPUs (AMD EPYC).", "Our DFT code, HSE06 single point with band energies (8 atoms, 75 k-points, bands at 4 k-points): 61 s on 16 vCPUs (AMD EPYC).", "Our DFT code, r²SCAN single point with band energies (8 atoms, 128 k-points, bands at 4 k-points): 9 s on 4 vCPUs (AMD EPYC).", "Our DFT code, r²SCAN DFPT Γ-point phonons, permittivity and Born charges with their ground state (8 atoms, 5×5×5 k-mesh, further k-points of its own for the field's response): 15 s on 16 vCPUs (AMD EPYC).", "pydefect, finite-size charge corrections, 149 runs: 2 to 3 s each on 4 vCPUs (AMD EPYC), summing to 6.5 min.", "Its runs, timed or not, include those on the perfect crystal, and any on an element, but not those behind its hull of competing phases."]}}